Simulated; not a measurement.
{"formula": "(NH4)2BeF4", "space_group": "Pnma", "property": "relaxed structure and formation energy", "method": {"name": "r²SCAN+rVV10", "program": "dft", "known_error": "On molecular and organic crystals with hydrogen in our tests, none with a Hubbard U, it put 14 formation energies 0.1 eV per atom below their measured enthalpies, and made volumes 5% too small, on average. Its competing phases and elements may have used any of our builds. Put on one zero, their energies agreed within 0.13 meV per atom in nine of ten, but about one magnetic run in fifty ended in another state."}, "notes": ["The hull is built from a list of measured and predicted phases of these elements, in the same method. Most of those were relaxed by a learned potential and then loosely by DFT, which in a few left the potential's cell as it was.", "The formation energy leaves out zero-point energy, which matters with so much hydrogen, and in our tests those of compounds rich in N–H bonds lay 0.06 to 0.19 eV per atom below their measured enthalpies.", "The cohesive energy is relative to free atoms, and not to free molecules.", "A label such as N1 counts that element's sites, in the structure's order.", "In a crystal of molecules, the gap in r²SCAN+rVV10 was typically 35 to 45% narrower than by G₀W₀ in our tests."], "structure": {"cell": {"a": 7.383, "b": 5.95, "c": 10.305}, "sites": [["N", "4c", 0.0652, 0.25, 0.1991], ["N", "4c", 0.3046, 0.25, 0.8988], ["H", "4c", 0.0356, 0.25, 0.2957], ["H", "4c", 0.1672, 0.25, 0.8788], ["H", "4c", 0.3786, 0.25, 0.8143], ["H", "4c", 0.446, 0.25, 0.354], ["H", "8d", 0.1427, 0.1114, 0.1781], ["H", "8d", 0.1626, 0.6107, 0.4525], ["Be", "4c", 0.2428, 0.25, 0.5789], ["F", "4c", 0.248, 0.25, 0.429], ["F", "4c", 0.438, 0.25, 0.6373], ["F", "8d", 0.1484, 0.0325, 0.6247]], "relaxed_in": "r²SCAN+rVV10", "before_relaxation": {"source": "a measured one from the Crystallography Open Database", "space_group": "Pnma", "cell": {"a": 7.573, "b": 5.91, "c": 10.462}, "sites": [["N", "4c", 0.0402, 0.25, 0.1963], ["N", "4c", 0.3138, 0.25, 0.9007], ["H", "4c", 0.02, 0.25, 0.273], ["H", "4c", 0.194, 0.25, 0.873], ["H", "4c", 0.383, 0.25, 0.832], ["H", "4c", 0.444, 0.25, 0.349], ["H", "8d", 0.108, 0.131, 0.176], ["H", "8d", 0.169, 0.641, 0.452], ["Be", "4c", 0.249, 0.25, 0.5813], ["F", "4c", 0.2274, 0.25, 0.4357], ["F", "4c", 0.446, 0.25, 0.6188], ["F", "8d", 0.1638, 0.0347, 0.6352]]}}, "values": {"formation_energy_eV_per_atom": -1.501, "energy_above_hull_meV_per_atom": 0, "cohesive_energy_eV_per_atom": 3.88, "band_gap_eV": 7.51, "gap_is_direct": true, "least_direct_gap_eV": 7.51, "density_g_per_cm3": 1.78, "volume_Å3_per_atom": 7.54, "magnetic_order": "none", "dimensions_of_bonding": 0, "is_polar": false, "nearest_neighbours_Å": {"N–H": 1.02, "Be–F": 1.54}, "neighbours": {"N1 and N2": "4 H at 1.02 to 1.04 Å", "H1": "1 N at 1.02 Å, facing 1 F at 2.08 Å (N–H···F 119°)", "H2 and H4": "1 N at 1.04 Å, facing 1 F at 1.65 to 1.70 Å (N–H···F 174 to 176°)", "H3, H5 and H6": "1 N at 1.03 Å, facing 1 F at 1.85 to 1.97 Å (N–H···F 148 to 161°)", "Be": "4 F (3 at 1.54 and 1 at 1.56 Å) [BeF₄ tetrahedron, angles 107 to 114°]", "F1, F2 and F3": "1 Be at 1.54 to 1.56 Å"}, "lowest_mixture_of_other_formulas": [{"formula": "NH4BeF3", "space_group": "P2_1/c", "share_of_atoms": 0.6, "formation_energy_eV_per_atom": -1.841, "structure_is_from": "the Materials Project"}, {"formula": "NH4F", "space_group": "P-43m", "share_of_atoms": 0.4, "formation_energy_eV_per_atom": -0.962, "structure_is_from": "our own calculations"}], "energy_above_that_mixture_meV_per_atom": -11}, "measured": ["Measured at an unlisted temperature: a = 7.573 Å, b = 5.910 Å and c = 10.462 Å (Onodera and Shiozaki, Journal of the Physical Society of Japan 46, 157, 1979; COD 1530518). The relaxed volume is 3.3% smaller. In the measured cell, the relaxed fractional coordinates put every atom but H within 0.21 Å of its measured place, and every H within 0.29 Å. A measured place of H is often rough, above all where it was found with X-rays, which hardly see H and put it too near the atom that it is bonded to.", "Measured: volume 7.67 Å³/atom (200 K, diffraction).", "Measured: volume 7.87 Å³/atom (diffraction).", "Measured: volume 7.80 Å³/atom (diffraction)."], "notes_on_the_results": {"notes": ["DFT reaches this structure both by itself and after a learned potential has taken the relaxation's first steps. No distortion of lower symmetry was looked for, except any that an order of spins or orbitals brings, so the crystal may be unstable against one.", "The strongest bonds, judged by their lengths, form separate NH₄ and BeF₄ groups, and the shortest contact between those is H–F at 1.65 Å. Between atoms other than H it is N–F at 2.69 Å.", "The formation energy is relative to N₂ molecules, H₂ molecules, hcp Be and F₂ molecules.", "The NH₄F in the mixture lies 11 meV per atom below a measured form, which is in space group P6_3mc (COD 2107259).", "Another structure of this formula, in space group Pna2_1, lies 3 meV per atom below the crystal, which counts as a tie, and has nearly the same volume.", "The relaxed crystal is itself among the listed phases, one from the Materials Project, and the Materials Project or the COD lists a sample in its space group.", "No moments survive from a start with parallel spins.", "The band gap is direct, at Γ. The valence bands are as high at a point near k = (0, 0.27, 0), to within 0.01 eV. Here k is in the reciprocal axes of the conventional cell."]}, "run_times": {"relaxation_and_ground_state": ["The learned potential PET-MAD, first guess at the structure, which DFT may not use (60 atoms): 15 s on 4 vCPUs (Intel Xeon).", "r²SCAN+rVV10 single point, 2 runs (60 atoms, 24 k-points, spin-polarised): 11 to 12 s each on 16 vCPUs (Intel Xeon).", "r²SCAN+rVV10 relaxation, 3 runs (60 atoms): from 13 s (24 k-points, 8 steps) to 16 s (18 k-points, 7 steps) on 16 vCPUs, summing to 43 s.", "r²SCAN+rVV10 single point with band energies, 2 runs (60 atoms, 24 k-points): 10 s (bands at 11 k-points) and 28 s (bands at 57 k-points) on 16 vCPUs (Intel Xeon).", "Together these used 29 vCPU-minutes."]}}